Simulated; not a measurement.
{"formula": "La2AgP2O", "space_group": "C2/m", "property": "point defect", "of": {"defect": "N on O's site"}, "method": {"name": "r²SCAN supercell at one k-point, searched from several starting structures in PBEsol, corrected for its size, and set against HSE06's band edges", "program": "VASP 6.6.1, with our DFT code for the band edges and the permittivity, and pydefect 0.10.1 for the correction", "known_error": "Twenty-four acceptors' levels were 0.26 eV from measured ones on average, and mostly too deep; formation energies were 0.5 eV off for Schottky and Frenkel pairs, nearly all in halides, and a like calculation of neutral oxygen vacancies was 0.8 eV off."}, "notes": ["N₂ and O₂ are taken as no richer than at 1000 K and 1 bar, and all else is at 0 K.", "Only the nearest neighbours are listed, so longer bonds may be left out.", "The remaining notes are on the crystal's structure and ground state.", "r²SCAN puts Cu's and Ag's filled d levels too high, so such a compound's gap is typically 0.6 to 1.1 eV too narrow, and can close."], "caution": "Some of these results are doubtful; see the notes after them.", "values": {"host_band_gap_eV": 0.58, "stable_charges": [0, -1], "transition_levels": [{"charges": "0/-1", "above_valence_band_eV": 0.01, "below_conduction_band_eV": 0.56, "kind": "shallow acceptor"}], "formation_energy_with_fermi_level_at_valence_band_top_eV": {"0": 1.28, "-1": 1.29}, "formation_energy_with_fermi_level_in_mid_gap_eV": 1.0, "growth_for_these_energies": {"favours_the_defect": "most", "chemical_potentials_from_elements_at_0_K_eV": {"N": -1.08, "O": -4.04}, "in_equilibrium_with": ["the phases into which the crystal would decompose, in its place", "solid LaP from the Materials Project", "solid LaPO₄ from the Materials Project", "solid La₂P₃N₇ (structure by analogy)", "solid La₄P₃O₄ (structure by analogy)"]}}, "structure": {"cell": {"a": 15.312, "b": 4.34, "c": 10.157, "beta": 131.01}, "sites": [["La", "4i", 0.1339, 0, 0.3119], ["La", "4i", 0.1726, 0, 0.7307], ["Ag", "4i", 0.4109, 0, 0.1223], ["P", "4i", 0.1517, 0, 0.0312], ["P", "4i", 0.454, 0, 0.55], ["O", "4i", 0.278, 0, 0.6286]], "relaxed_in": "r²SCAN", "starting_structure": "a calculated one, made by putting other elements into a structure from the Materials Project or the Crystallography Open Database and relaxing it with the learned potential PET-OMat"}, "ground_state": {"method": "r²SCAN", "program": "our DFT code", "energy_above_hull_meV_per_atom": 6, "magnetic_order": "none"}, "notes_on_the_results": {"notes": ["Charges from +1 to −1 were calculated, in a supercell of 48 atoms whose images lie 10.0 Å apart. There, at one mean-value k-point, away from Γ, VASP relaxed ten defect structures with PBEsol, and then, with r²SCAN, the best at each charge that the defect held. A relaxation stops, often at its first step in the second functional, once it is predicted to gain under 4 meV more in the first or 8 meV in the second, and that gain is counted. One that runs out of steps may have up to 50 meV left. The size correction (after Kumagai and Oba) uses a static permittivity of 23 to 30 by axis, from our DFT code's perturbation theory with r²SCAN. That functional gives this crystal a direct gap of only 0.41 eV, so the permittivity is a rough one, from a coarse k-mesh that avoids the points of high symmetry.", "Aligned by the mean electrostatic potential, HSE06's valence-band top lies 0.21 eV below r²SCAN's, and its conduction-band bottom 0.01 eV above r²SCAN's, whose gap is 0.35 eV with the supercell's settings. Unless it is said below, a deep level stays put while those edges move, so its depth changes by that edge's shift.", "The level (0/−1) is shallow: no deeper state of its hole was found by a search that began in PBEsol, and a hydrogen-like model with a calculated band mass of 0.6 free-electron masses binds it by roughly 0.013 eV.", "At a charge of −1, it has 4 La at 2.36 to 2.39 Å, where O had 4 La at 2.42 Å.", "These energies put the crystal 6 meV per atom above its competing phases of other formulas, which is within the functional's error, so it is taken as level with them, which narrows the chemical potentials' range or fixes them.", "Much of the conduction-band bottom lies on La, whose 4f levels r²SCAN misplaces, so the defect's levels are less sure than usual.", "With the Fermi level at the valence-band top, the formation energy is 4.65 eV at a charge of +1. By these runs that charge is never stable, and in a larger cell the defect may not keep it."]}, "run_times": {"this_property": ["Our DFT code, r²SCAN single point (12 atoms, 40 k-points): 7 s on 4 vCPUs (Intel Xeon).", "Our DFT code, HSE06 single point with band energies (12 atoms, 72 k-points, bands at 3 k-points): 4.6 min on 16 vCPUs (Intel Xeon).", "Our DFT code, HSE06 single point (12 atoms, 72 k-points): 2.4 min on 16 vCPUs (Intel Xeon).", "Our DFT code, r²SCAN single point with band energies (12 atoms, 81 k-points, bands at 4 k-points): 13 s on 4 vCPUs (Intel Xeon).", "Our DFT code, r²SCAN DFPT permittivity and Born charges with their ground state (12 atoms, 45 k-points): 2.1 min on 16 vCPUs (Intel Xeon).", "Our DFT code, r²SCAN DFPT Γ-point phonons with their ground state (12 atoms, 45 k-points): 9.3 min on 16 vCPUs (Intel Xeon).", "pydefect, finite-size charge corrections, 9 runs: 2 to 3 s each on 4 vCPUs (AMD EPYC), summing to 23 s.", "Its runs, timed or not, include those on the perfect crystal, and any on an element, but not those behind its hull of competing phases."]}}